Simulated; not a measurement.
{"formula": "In4AsP3", "space_group": "P-43m", "property": "a dopant's or impurity's charge states, levels and formation energy", "of": {"defect": "interstitial Cl"}, "series": ["Guests between the atoms in In4AsP3 (P-43m)", "Cl between the atoms in different crystals"], "results": {"r²SCAN+rVV10": {"method": {"name": "r²SCAN+rVV10 supercell at one k-point, searched from several starting structures in PBEsol, corrected for its size, and set against HSE06's band edges, with the energies of the states that are stable or nearly so from a larger supercell of 96 atoms at four k-points", "program": "VASP 6.6.1 for the supercells and the alignment of the band edges, and our DFT code for the host's permittivities, gap in HSE06 and competing phases, with our own scripts for the search, the relaxations and the size correction", "known_error": "As it's run here, against 10 measured levels of interstitials (all in Si or Ge), this method was 0.08 eV off on average, or 7% of the gap (18% at worst), where guessing mid-gap is 27% off. Any that it didn't find in the gap (2) count as at its edge. That passed our mark. The tests of the method as it's run here weren't blind: the calculation, and our rules for which values count, were refined after results on those cases had been seen, though nothing was fitted to them. Formation energies were checked only for 8 interstitial 3d metals in Si, and were 0.43 eV (16%) from measured ones on average, and mostly too low.", "formation_energies": "They are VASP's, all lowered by 0.04 eV, which is our DFT code's difference from it on single points at a charge of +1, each with its own elements. That is because VASP's PAW files here are lighter."}, "values": {"host_band_gap_in_HSE06_eV": 1.15, "stable_charges": [1, -1], "transition_levels": [{"charges": "+1/-1", "above_valence_band_eV": 0.87, "below_conduction_band_eV": 0.28}], "formation_energy_with_fermi_level_at_valence_band_top_eV": {"+1": 1.88, "-1": 3.61}, "formation_energy_with_fermi_level_in_mid_gap_eV": 2.45, "growth_for_these_energies": {"favours_the_defect": "most", "chemical_potentials_from_elements_at_0_K_eV": {"Cl": -1.71}, "in_equilibrium_with": ["elemental P", "solid InP from the Materials Project", "solid InCl₃ (structure by analogy)"]}}, "bader_charges": {"method": "Bader's partition of r²SCAN+rVV10's density in our DFT code, on VASP's structures and spins, in units of e. They are usually much smaller than formal charges.", "by_the_cell's_charge": {"+1": {"guest": -0.62, "nearest_neighbours": [{"element": "In", "count": 1, "mean_charge": 0.98, "in_the_perfect_crystal": 0.93}, {"element": "P", "count": 1, "mean_charge": -0.27, "in_the_perfect_crystal": -0.96}]}, "−1": {"guest": -0.74, "nearest_neighbours": [{"element": "In", "count": 4, "mean_charge": 1.02, "in_the_perfect_crystal": 0.93}, {"element": "P", "count": 6, "mean_charge": -0.96, "in_the_perfect_crystal": -0.96}]}}}, "second_code": {"method": "Our DFT code repeated the stable states in r²SCAN+rVV10 as single points on VASP's structures and spins, with its own PAW files and its own energies of the elements. It then searched each for a lower electronic state, with the spin free and the atoms held. The structures, the band edges, any change in a larger supercell and any hydrogen-like estimate are taken from the first calculation, so those aren't checked.", "levels_above_valence_band": {"(+1/−1)": {"VASP_eV": 0.87, "dft_eV": 0.86, "difference_as_percent_of_the_gap": -0.5}}, "formation_energy_from_the_elements_in_mid_gap": {"VASP_eV": 0.78, "dft_eV": 0.74, "difference_as_percent": -5.4}, "search_by_charge": {"+1": "It found no state more than 0.05 eV lower.", "−1": "It found no state more than 0.05 eV lower."}}, "g0w0": {"method": "Our DFT code ran G₀W₀ from r²SCAN, without spin–orbit coupling, on the host's own cell, with a k-mesh of 3×3×3, and on the defect's closed shells, with the supercell's 48 sites and one k-point. A closed shell's quasiparticle gives the level with the atoms held, and our own code corrects that for the cell's size, taking its charge as a point. VASP's energy of the relaxation that follows is added where an electron leaves, and subtracted where one arrives. A level that takes several electrons at once is the mean of its steps. These levels weren't converged in the cell's size or checked against measurements, and a d or f level can depend strongly on the functional from which G₀W₀ starts.", "host's_gap_eV": 1.13, "levels": {"(+1/−1)": {"r²SCAN+rVV10's_level_as_percent_of_HSE06's_gap": 76, "G₀W₀'s_level_above_its_valence_band_eV": 0.91, "as_percent_of_its_gap": 81, "steps": [{"from_charge": 1, "to_charge": 0, "G₀W₀'s_level_with_the_atoms_held_eV": 2.1, "r²SCAN+rVV10's_relaxation_energy_eV": 0.24, "change_in_a_larger_supercell_eV": -0.07}, {"from_charge": -1, "to_charge": 0, "G₀W₀'s_level_with_the_atoms_held_eV": -0.15, "r²SCAN+rVV10's_relaxation_energy_eV": 0.12, "change_in_a_larger_supercell_eV": 0.07}]}}}}, "HSE06": {"method": {"name": "HSE06 supercell at one k-point, with the atoms relaxed from where r²SCAN+rVV10 left them after a search in PBEsol, and corrected for its size, with r²SCAN+rVV10's changes of energy in a larger supercell of 96 atoms at four k-points", "program": "Our DFT code, after the semilocal runs in VASP 6.6.1, with our own scripts for the search, the relaxations and the size correction", "known_error": "As it's run here, against 9 measured levels of interstitials (all in Si or Ge), this method was 0.13 eV off on average, or 12% of the gap (28% at worst), where guessing mid-gap is 26% off. Any that it didn't find in the gap (2) count as at its edge. That missed our pass mark, since it lacked over a fifth of the levels. It gave no value for 1 more. The tests of the method as it's run here weren't blind: the calculation, and our rules for which values count, were refined after results on those cases had been seen, though nothing was fitted to them."}, "values": {"host_band_gap_eV": 1.15, "stable_charges": [1, -1], "transition_levels": [{"charges": "+1/-1", "above_valence_band_eV": 0.93, "below_conduction_band_eV": 0.21}]}}, "DD-RSH-CAM": {"method": {"name": "DD-RSH-CAM supercell at one k-point, with the atoms relaxed from where r²SCAN+rVV10 left them after a search in PBEsol, and corrected for its size, with r²SCAN+rVV10's changes of energy in a larger supercell of 96 atoms at four k-points", "program": "Our DFT code, after the semilocal runs in VASP 6.6.1, with our own scripts for the search, the relaxations and the size correction", "known_error": "As it's run here, against 9 measured levels of interstitials (all in Si or Ge), this method was 0.23 eV off on average, or 20% of the gap (54% at worst), and mostly too high, where guessing mid-gap is 26% off. Any that it didn't find in the gap (2) count as at its edge. That missed our pass mark, since it lacked over a fifth of the levels. It gave no value for 1 more. The tests of the method as it's run here weren't blind: the calculation, and our rules for which values count, were refined after results on those cases had been seen, though nothing was fitted to them."}, "values": {"host_band_gap_eV": 1.18, "stable_charges": [1, -1], "transition_levels": [{"charges": "+1/-1", "above_valence_band_eV": 0.93, "below_conduction_band_eV": 0.25}]}}}, "agreement": "The functionals r²SCAN+rVV10, HSE06 and DD-RSH-CAM agree that this defect can turn positive (a donor level) or negative (an acceptor level), and that it is stable at a charge of +1 and −1. A level counts here however deep it is, and needn't dope the crystal. The one level that can be compared is (+1/−1): r²SCAN+rVV10, HSE06 and DD-RSH-CAM put it 76%, 81% and 79% of the way up their gaps, and differ by 5% of the gap. These results aren't independent: the hybrids start from r²SCAN+rVV10's structures and spins, or from each other's, and try no other charge, and r²SCAN+rVV10 takes HSE06's band edges.", "formation_energy_from_the_elements_in_mid_gap": {"about": "The guest comes from its element at 0 K, and any atom that it replaces returns to its own, so no compound limits their chemical potentials. The Fermi level is in the middle of HSE06's gap, and each method has its own lowest charge there. The elements have r²SCAN's structures and magnetic orders in each method, but for weak moments and moves worth under 0.05 eV, and any change that r²SCAN found in a larger supercell is added in each. Unless it's noted otherwise, the r²SCAN and rev-vdW-DF2 values are VASP's, shifted by our DFT code's difference from it on single points in r²SCAN. The HSE06 value comes from the same code and supercells as its levels, with no dispersion forces. The rev-vdW-DF2 value comes from single points in VASP on r²SCAN's structures and spins, at each charge within 0.5 eV of the lowest in r²SCAN. HSE06's and rev-vdW-DF2's formation energies haven't been checked against measurements.", "r²SCAN+rVV10": {"program": "VASP, shifted towards our DFT code", "charge": 1, "energy_eV": 0.74}, "HSE06": {"program": "our DFT code", "charge": 1, "energy_eV": 1.09, "by_charge_with_fermi_level_at_valence_band_top_eV": {"+1": 0.52, "−1": 2.38}}, "rev-vdW-DF2": {"program": "VASP, shifted towards our DFT code", "charge": 1, "energy_eV": 0.77}, "agreement": {"on_the_sign": "they agree", "spread_eV": 0.35, "spread_as_percent_of_the_mean_size": 40}}, "explaining_quantities": {"about": "These are for the first supercell, and the charges that came out stable, except those whose energy is only an estimate. Each functional relaxes from the last one's structure, and stops once it's predicted to gain under 8 meV more (16 in r²SCAN, after its first step), so distances may be a few hundredths of an Å off its own minimum, or still the last one's. One k-point can split bonds that should be equal, by as much as 6% for a soft centre in a narrow gap, and so a splitting of that size doesn't show a real distortion. A guest's move off its site may be false too. Orbitals are Kohn–Sham ones at the supercell's one k-point, which misses the band edges, and count from that functional's own valence-band top with no correction for the cell's charge, so they aren't transition levels. The nearest atoms needn't all be bonded.", "host_band_edges_on_r²SCAN+rVV10's_structure_with_the_mean_potentials_aligned": {"r²SCAN+rVV10": {"valence_band_top_eV": 0.0, "conduction_band_bottom_eV": 0.81}, "HSE06": {"valence_band_top_eV": -0.21, "conduction_band_bottom_eV": 0.93}}, "host_static_permittivity_in_r²SCAN_principal_values": [13.2, 13.2, 13.2], "r²SCAN+rVV10": {"moments_and_shares": "within VASP's atomic spheres", "by_charge": {"+1": {"nearest_atoms_Å": {"P": [2.14], "In": [2.56, 3.19], "As": [3.03]}, "largest_move_of_a_host_atom_Å": 0.91, "the_cell's_moment_μB": 0, "highest_filled_orbital": {"eV": -0.6, "percent_on_the_guest": 1}, "lowest_empty_orbital": {"eV": 1.81, "percent_on_the_guest": 9}}, "-1": {"nearest_atoms_Å": {"In": [2.6, 2.6, 2.61, 2.61], "P": [3.08, 3.08, 3.09, 3.09, 3.09, 3.1]}, "largest_move_of_a_host_atom_Å": 0.13, "the_cell's_moment_μB": 0, "highest_filled_orbital": {"eV": -0.33, "percent_on_the_guest": 14}, "lowest_empty_orbital": {"eV": 2.17, "percent_on_the_guest": 1}}}}, "HSE06": {"moments_and_shares": "Hirshfeld's and Voronoi's, in our DFT code", "by_charge": {"+1": {"nearest_atoms_Å": {"P": [2.12], "In": [2.55, 3.19], "As": [3.03]}, "largest_move_of_a_host_atom_Å": 0.9, "the_cell's_moment_μB": 0, "highest_filled_orbital": {"eV": -0.64, "percent_on_the_guest": 1}, "lowest_empty_orbital": {"eV": 2.26, "percent_on_the_guest": 4}}, "-1": {"no_atom_moved_in_this_functional": true, "nearest_atoms_Å": {"In": [2.6, 2.6, 2.61, 2.61], "P": [3.08, 3.08, 3.09, 3.09, 3.09, 3.1]}, "largest_move_of_a_host_atom_Å": 0.13, "the_cell's_moment_μB": 0, "highest_filled_orbital": {"eV": -0.38, "percent_on_the_guest": 9}, "lowest_empty_orbital": {"eV": 2.58, "percent_on_the_guest": 1}}}}, "DD-RSH-CAM": {"moments_and_shares": "Hirshfeld's and Voronoi's, in our DFT code", "by_charge": {"+1": {"nearest_atoms_Å": {"P": [2.12], "In": [2.55, 3.19], "As": [3.02]}, "largest_move_of_a_host_atom_Å": 0.89, "the_cell's_moment_μB": 0, "highest_filled_orbital": {"eV": -0.63, "percent_on_the_guest": 1}, "lowest_empty_orbital": {"eV": 2.32, "percent_on_the_guest": 4}}, "-1": {"nearest_atoms_Å": {"In": [2.59, 2.59, 2.6, 2.61], "P": [3.07, 3.07, 3.07, 3.08, 3.08, 3.09]}, "largest_move_of_a_host_atom_Å": 0.12, "the_cell's_moment_μB": 0, "highest_filled_orbital": {"eV": -0.38, "percent_on_the_guest": 8}, "lowest_empty_orbital": {"eV": 2.62, "percent_on_the_guest": 1}}}}}, "structure": {"host": {"relaxed_in": "r²SCAN+rVV10", "relaxed_by": "our DFT code", "cell": {"a": 5.934}, "sites": [["In", "4e", 0.2539, 0.2539, 0.2539], ["As", "1a", 0, 0, 0], ["P", "3c", 0, 0.5, 0.5]], "starting_structure": "an ordered model of a disordered alloy, made by putting other elements into a structure from the Materials Project or the Crystallography Open Database and relaxing it with the learned potential PET-OMat"}, "defect_in_r²SCAN+rVV10": {"supercell_vectors_Å": [[-5.934, -5.934, 5.934], [-5.934, 5.934, 5.934], [-5.934, 0.0, -11.868]], "the_16_nearest_atoms_from_the_guest_by_charge_Å": {"+1": [["P", -0.35, -1.5, -1.47], ["In", 2.18, 0.94, 0.94], ["As", 0.18, 2.13, 2.14], ["In", -1.62, 0.39, -2.72], ["In", -1.63, -2.75, 0.42], ["P", -2.82, 1.9, -1.02], ["P", -2.87, -1.07, 1.91], ["In", -1.38, 0.41, 3.38], ["In", -1.33, 3.42, 0.42], ["P", 3.18, -1.07, 2.02], ["P", 3.2, 2.02, -1.06], ["In", 1.74, -2.56, -2.53], ["In", -4.32, 0.43, 0.43], ["As", 0.12, 1.89, -3.94], ["As", 0.12, -3.98, 1.91], ["In", 1.61, 3.45, -2.46]], "-1": [["In", -1.5, -1.5, -1.5], ["In", 1.5, -1.5, 1.5], ["In", 1.51, 1.51, -1.5], ["In", -1.52, 1.5, 1.5], ["P", 0.0, 0.0, 3.08], ["P", -0.01, 0.0, -3.08], ["P", 0.0, 3.09, 0.0], ["P", 3.09, 0.0, 0.02], ["P", -3.09, 0.0, -0.02], ["P", 0.0, -3.1, 0.0], ["In", 1.44, -1.47, -4.51], ["In", -1.44, -1.47, 4.51], ["In", 4.52, -1.47, -1.43], ["In", 1.46, 4.51, 1.46], ["In", -1.47, 4.52, -1.46], ["In", -1.47, 1.46, -4.52]]}}}, "notes": {"on all the methods": ["Charges from +1 to −3 were calculated, in a supercell of 48 atoms whose images lie 10.3 Å apart. There, at one mean-value k-point, away from Γ, VASP relaxed 56 defect structures with PBEsol, and then, with r²SCAN+rVV10, the best at each charge that the defect held. A relaxation stops, often at its first step in the second functional, once it is predicted to gain under 4 meV more in the first or 8 meV in the second (16 after its first step), and that gain is counted. One that runs out of steps may have up to 50 meV left. The size correction (after Kumagai and Oba) uses a static permittivity of 13.2. Of the structures in PBEsol, 24 began from random places, at charges of +1 and −1. Where PBEsol left other forms near the best there, the lowest few were relaxed in r²SCAN+rVV10 too. Last, four in PBEsol began from the best structure of a nearby charge. That stage, with its finds carried to nearby charges, lowered the first supercell's own state by 0.11 eV at +1 and 0.07 eV at 0.", "Only its likeliest places and some random ones were calculated, so a lower one may have been missed.", "A guest that takes a host atom's site, and leaves that atom between the others, can count as this defect too, but the search often misses such forms. The values aren't compared with those of the two as separate defects, which may cost less.", "Only the nearest neighbours are listed, so longer bonds may be left out.", "Every value leaves out spin–orbit coupling, which in r²SCAN+rVV10 narrows the host's gap by 0.05 eV (6%).", "The host was relaxed with its symmetry kept. On a coarser k-mesh that both codes took, VASP's gap with the supercell's PAW files differs from our DFT code's in HSE06 by −0.004 eV (−0.3%), and in DD-RSH-CAM by −0.033 eV (−2.8%).", "DD-RSH-CAM's share of exact exchange comes from the electronic permittivity in r²SCAN, and wasn't made self-consistent. Fitted to the screening in the random-phase approximation on r²SCAN's bands, its inverse range is 1.20 Å⁻¹.", "The search can still miss a lower structure. In 91 settled defects of a random sample, twelve further random starting structures at each charge that they held lowered the least energy at some Fermi level by over 0.1 eV in 11, in r²SCAN's first supercell. The median of those falls was 0.4 eV (17% of the gap), and the largest 1.9 eV. Counting unstable charges too, 27 of 424 states fell by over 0.1 eV. This record's values include no such further random structures.", "At a charge of +1 and 0, the stage with random starts replaced the search's earlier state, for a gain of under 0.5 eV. That earlier state didn't go on to any larger supercell or hybrid, where it could be the lower. ", "To scale any error here, 0.1 eV is 8.7% of this crystal's gap in HSE06. The tests and other runs of ours that the methods' notes cite mostly used earlier builds of the programs."], "on r²SCAN+rVV10": ["Aligned by the mean electrostatic potential, HSE06's valence-band top lies 0.21 eV below r²SCAN+rVV10's, and its conduction-band bottom 0.12 eV above r²SCAN+rVV10's, whose gap is 0.81 eV with the supercell's settings. Unless it is said below, a deep level stays put while those edges move, so its depth changes by that edge's shift.", "With r²SCAN+rVV10, VASP also relaxed the states that are stable or nearly so in a larger supercell, of 96 atoms whose images lie 14.5 Å apart, and corrected them likewise. That changed their energies by −0.01 eV at +1, −0.08 eV at 0 and −0.02 eV at −1. In that cell they and the perfect crystal were last relaxed with four k-points in place of one, which by itself changed their energies by up to 0.07 eV. The results include those changes, while the structures are the first cell's. Any other charge takes the change of the nearest one that was repeated. Counting from the valence-band top, the first cell alone gave (+1/−1) at 0.87 eV.", "The level (+1/−1) takes more than one electron at once (negative U), and there the charge 0 lies 0.27 eV higher by a hydrogen-like estimate.", "At a charge of −1, it has 4 In at 2.60 Å and 6 P at 3.09 Å. At a charge of +1, it has 1 P at 2.14 Å and 1 In at 2.56 Å, and one In atom has moved 0.9 Å away from it.", "These energies put the crystal 4 meV per atom above its competing phases of other formulas, which is within the functional's error, so it is taken as level with them, which narrows the chemical potentials' range or fixes them. From its element at 0 K, whatever else that would form, it costs 1.71 eV less.", "With the Fermi level at the valence-band top, the formation energy is 8.99 eV at a charge of −3. By these runs that charge is never stable, and in a larger cell the defect may not keep it.", "Cl₂ is taken as no richer than at 1000 K and 1 bar, and all else is at 0 K.", "The chemical potentials rest on energies at 0 K in r²SCAN+rVV10, by our DFT code, of the elements, the host and any competing phases, each relaxed within its symmetry and searched for lower magnetic states in small cells. Those phases were picked from lists of known and predicted crystals by earlier calculations and learned potentials' estimates, so one may have been missed. Unmeasured cells that seem to be only the host with a little of the guest weren't counted.", "The potentials depend on a compound of which our lists have no measured structure. If it isn't really so stable, the defect would usually cost less."], "on HSE06": ["Our DFT code then relaxed the perfect cell and four of the defect's structures in HSE06, on the same lattice but without dispersion forces. The perfect cell's atoms hardly moved. The valence-band top and the gap of 1.15 eV are HSE06's by our DFT code for the crystal's own cell, whose atoms were relaxed likewise, but on a k-mesh and with its symmetry kept. That hardly changed the gap.", "At each structure's end our DFT code searched for a lower electronic state, with the net spin free. The atoms were held in that search, so it can miss a state that is lower only once they have moved. For the states that count it found none more than 0.03 eV lower.", "With r²SCAN+rVV10, VASP also relaxed the states that are stable or nearly so in a larger supercell, of 96 atoms whose images lie 14.5 Å apart, and corrected them likewise. That changed their energies by −0.01 eV at +1, −0.08 eV at 0 and −0.02 eV at −1. In that cell they and the perfect crystal were last relaxed with four k-points in place of one, which by itself changed their energies by up to 0.07 eV. HSE06 wasn't run in that cell, and its energies at those charges are given the same changes. Any other charge takes the change of the nearest one that was repeated.", "As the Fermi level rises through the gap, the defect's charge goes from +1 to −1. (+1/−1) lies 0.93 eV above the valence-band top and 0.21 eV below the conduction-band bottom. It takes more than one electron at once (negative U), and there the charge 0 lies 0.21 eV higher by a hydrogen-like estimate.", "Counting from the valence-band top, the study from r²SCAN+rVV10's energies, in the same gap, has (+1/−1) at 0.87 eV.", "At a charge of −1, it has 4 In at 2.60 Å and 6 P at 3.09 Å. At a charge of +1, it has 1 P at 2.12 Å and 1 In at 2.55 Å, and one In atom has moved 0.9 Å away from it.", "The defect's own relaxation in HSE06 gained 0.01 eV at +1, 0.02 eV at 0, 0.00 eV at −1 and 0.02 eV at −3."], "on DD-RSH-CAM": ["Our DFT code then relaxed the perfect cell and four of the defect's structures in DD-RSH-CAM, on the same lattice but without dispersion forces. The perfect cell's atoms hardly moved. The valence-band top and the gap of 1.18 eV are DD-RSH-CAM's by our DFT code for the crystal's own cell, whose atoms were relaxed likewise, but on a k-mesh and with its symmetry kept. That hardly changed the gap. DD-RSH-CAM's share of exact exchange falls from 100% at short range to 10% at long range, which is the inverse of the crystal's electronic permittivity, and is half way between at 0.4 Å.", "At each structure's end our DFT code searched for a lower electronic state, with the net spin free. The atoms were held in that search, so it can miss a state that is lower only once they have moved. For the states that count it found none more than 0.03 eV lower.", "With r²SCAN+rVV10, VASP also relaxed the states that are stable or nearly so in a larger supercell, of 96 atoms whose images lie 14.5 Å apart, and corrected them likewise. That changed their energies by −0.01 eV at +1, −0.08 eV at 0 and −0.02 eV at −1. In that cell they and the perfect crystal were last relaxed with four k-points in place of one, which by itself changed their energies by up to 0.07 eV. DD-RSH-CAM wasn't run in that cell, and its energies at those charges are given the same changes. Any other charge takes the change of the nearest one that was repeated.", "As the Fermi level rises through the gap, the defect's charge goes from +1 to −1. (+1/−1) lies 0.93 eV above the valence-band top and 0.25 eV below the conduction-band bottom. It takes more than one electron at once (negative U), and there the charge 0 lies 0.24 eV higher by a hydrogen-like estimate.", "Counting from the valence-band top, the study from r²SCAN+rVV10's energies, in HSE06's gap of 1.1 eV, has (+1/−1) at 0.87 eV. That puts (+1/−1) 0.28 eV below HSE06's conduction-band bottom.", "At a charge of −1, it has 4 In at 2.60 Å and 6 P at 3.08 Å. At a charge of +1, it has 1 P at 2.12 Å and 1 In at 2.55 Å, and one In atom has moved 0.9 Å away from it.", "The defect's own relaxation in DD-RSH-CAM gained 0.01 eV at +1, 0.01 eV at 0, 0.00 eV at −1 and 0.02 eV at −3."]}, "run_times": ["HSE06 single point, with a search for lower states, in our DFT code (48 atoms): 453 s on 8 vCPUs (Intel Xeon).", "HSE06 relaxation, with a search for lower states, in our DFT code, 5 runs (48 to 49 atoms): 164 to 644 s each on 8 vCPUs (AMD EPYC, Intel Xeon).", "HSE06 band edges of the host in our DFT code, 2 runs (8 atoms): 13 to 15 s each on 16 vCPUs (Intel Xeon).", "HSE06 relaxation of the host's own cell in our DFT code (8 atoms): 31 s on 8 vCPUs (Intel Xeon).", "DD-RSH-CAM single point, with a search for lower states, in our DFT code (48 atoms): 607 s on 8 vCPUs (Intel Xeon).", "DD-RSH-CAM relaxation, with a search for lower states, in our DFT code, 5 runs (48 to 49 atoms): 231 to 1,340 s each on 8 vCPUs (AMD EPYC, Intel Xeon).", "DD-RSH-CAM band edges of the host in our DFT code, 2 runs (8 atoms): 23 to 30 s each on 16 vCPUs (Intel Xeon).", "DD-RSH-CAM relaxation of the host's own cell in our DFT code (8 atoms): 18 s on 8 vCPUs (AMD EPYC).", "HSE06 single point of a reference in our DFT code (2 atoms): 5 s on 8 vCPUs (AMD EPYC).", "r²SCAN+rVV10 single point, with a search for lower states, in our DFT code, 3 runs (48 to 49 atoms): 34 to 97 s each on 8 vCPUs (AMD EPYC, Intel Xeon).", "r²SCAN+rVV10 single point of a reference in our DFT code (2 atoms): 3 s on 8 vCPUs (AMD EPYC).", "G₀W₀ of the host in our DFT code (8 atoms): 25 s on 16 vCPUs (Intel Xeon).", "G₀W₀ of a doped supercell in our DFT code, 2 runs (49 atoms): 397 to 484 s each on 16 vCPUs (Intel Xeon)."]}